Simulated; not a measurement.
{"formula": "CaSnF4", "space_group": "P4/mmm", "property": "band gap under pressure", "method": {"name": "r²SCAN, from cells of slightly less and more volume with the shape and atoms relaxed, at 0 K", "program": "dft", "known_error": "In our tests of r²SCAN on nine mostly stiff crystals without moments, the gap's dE/d ln V was on average 1.0 eV from the measured one and its dE/dP 7 meV per GPa, though a soft crystal's error per GPa can be many times that."}, "notes": ["The slopes leave out spin–orbit coupling, which can change them.", "The remaining notes are on the crystal's structure and ground state.", "The gap of a halide in r²SCAN is typically 25 to 35% too narrow, by our tests."], "structure": {"cell": {"a": 3.957, "c": 5.707}, "sites": [["Ca", "1a", 0, 0, 0], ["Sn", "1d", 0.5, 0.5, 0.5], ["F", "4i", 0, 0.5, 0.2344]], "relaxed_in": "r²SCAN", "starting_structure": "a calculated one from the Materials Project"}, "values": {"gap_slope_with_pressure_meV_per_GPa": -17.0, "gap_slope_with_log_volume_eV": 1.4, "least_direct_gap_slope_with_log_volume_eV": 2.55, "hydrostatic_bulk_modulus_GPa": 82.6}, "ground_state": {"method": "r²SCAN", "program": "dft", "energy_above_hull_meV_per_atom": 88, "band_gap_eV": 3.74, "band_gap_with_spin_orbit_eV": 3.71, "magnetic_order": "none"}, "notes_on_the_results": {"notes": ["With 2% less and more volume (steps of 0.02 in ln V), and the shape and atoms relaxed, the pressure changes by +1.73 and −1.58 GPa, which is a bulk modulus of 82.6 GPa. Each 1% of volume changes a by 0.36% and c by 0.27%.", "The r²SCAN gap changes by −29 meV when squeezed and by +27 meV when stretched, so dE/d ln V is 1.40 eV and dE/dP is −17.0 meV per GPa.", "The least direct gap changes by −53 meV when squeezed and by +49 meV when stretched, so its dE/d ln V is 2.55 eV and its dE/dP is −30.8 meV per GPa."]}, "run_times": {"this_property": ["r²SCAN relaxation in a fixed cell, 5 runs (6 atoms, 400 k-points): from 7 s (1 step) to 12 s (3 steps) on 4 vCPUs (AMD EPYC), summing to 46 s.", "r²SCAN single point with band energies, 3 runs (6 atoms, 96 k-points): from 6 s (bands at 45 k-points) to 7 s (bands at 43 k-points) on 4 vCPUs (AMD EPYC), summing to 19 s.", "Together these used 4.3 vCPU-minutes."]}}